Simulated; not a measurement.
{"material": "amorphous SiO₂/largely crystalline HfO₂ with an oxide layer of 50% B and 50% Sr", "family": "dipole layers between amorphous silica and largely crystalline hafnia", "design": {"dopant": "B", "codopant": "Sr", "share": 50}, "added_cations_1e14_per_cm2": {"B": 3.63, "Sr": 3.63}, "method": "Learned potentials made this structure. NEP89 quenched the two films, and PET-MAD relaxed them, and then, with every mass set to 25 u, melted the middle of the stack at 5000 K, held it at 3200 K for 4.5 ps, cooled it to 1400 K in 9 ps and then to 100 K, and relaxed it. r²SCAN at 500 eV (PAW, Γ point, dipole correction) then relaxed it for up to 12 steps, towards 0.12 eV/Å. Atoms tagged 0 stayed where the potentials put them, and those tagged 2 moved as one body. The undoped stacks' and crystalline oxides' values were calculated beforehand in the DFT code, with the same PAW files. A threshold shift is the vacuum step of a blank, which is the same stack with a layer of HfO₂, less this stack's.", "check_against_measurements": "This method missed its check: for six elements, differences between mean shifts were 0.32 V off, where 0.25 was allowed and predicting no change gives 0.44. That supports a large change's direction, and not its size. The other quantities are unchecked. No measured shift was compared for B. Measured with Sr alone, in other stacks: the most negative of five caps of unknown dose (Kirsch et al., Applied Physics Letters, 2008), whose shifts were 0.25 to 0.6 V in size (Sivasubramani et al., VLSI Symposium 2007).", "limits": "There is no silicon channel, gate metal or fixed charge, and the layer was put at the interface by hand. The potentials have no explicit long-range electrostatics. PET-MAD's energies favour large dipoles more than r²SCAN's do, so it probably exaggerates differences between layers. The slab's free faces can set its gap. The melt's height is fixed by an assumed volume for each oxide, which the added thickness mostly repeats.", "note": "This is one small glass. Its step scatters from glass to glass by 0.6 to 1.2 V, depending on the layer, so only the mean of many is a prediction. A state's shares are as the DFT code divides it among the atoms, and another division would give other shares.", "zero_of_the_shifts": "The blank only adds HfO₂ to HfO₂, which should shift nothing, yet its vacuum step lies 0.26 ± 0.05 V from that of the stack with no layer, for an unknown cause. So the zero of these shifts is unsure by about that much, and those from the blank were mostly more negative than the measured ones.", "threshold_shift_of_all_cells_V": {"mean": -0.779, "standard_error": 0.09, "cells": 127, "mean_from_the_stack_with_no_layer": -0.516}, "r2SCAN": {"vacuum_step_hafnia_less_silica_eV": -0.833, "slab_gap_eV": 4.538, "highest_filled_state_shares": {"O": 0.94, "Si": 0.0, "Hf": 0.03, "Sr": 0.01, "B": 0.02}, "lowest_empty_state_shares": {"O": 0.4, "Si": 0.0, "Hf": 0.6, "Sr": 0.0, "B": 0.0}, "threshold_shift_V": -0.869, "largest_force_left_eV_per_angstrom": 1.873, "dopants": {"B": {"effective_coordination_number": 3.17, "oxygen_bond_angstrom": 1.396, "share_of_its_oxygens_on_Si": 0.38, "share_of_its_oxygens_on_Hf": 0.46}, "Sr": {"effective_coordination_number": 5.53, "oxygen_bond_angstrom": 2.566, "share_of_its_oxygens_on_Si": 0.33, "share_of_its_oxygens_on_Hf": 0.62}}, "Si_O_Si_bridges": 44, "oxygens_on_one_Si": 7, "O_O_bonds": 0}, "structure_from_the_learned_potentials": {"cell_angstrom": [10.5, 10.5, 29.0], "elements": "O O O O O Si Si Si Si O Si Si O O O O O O O O Si Si O O Si Si O O O O Si O O Si Si O O Si O O Si Si Si Si O Si O O O O O O Si Si O O O Si O O O O O Si O O O O O Si O O Hf O Hf Hf Hf Hf O O O O O O O O O O O Hf O O O O O O O O O O O O O O Hf Hf Hf O O O O O Hf Hf Hf O O O O O Hf Hf Hf Hf Hf Hf O Hf O Hf Hf O O O O O Hf Hf O O Hf O O O Sr O O B O Sr Sr O O Sr O O B O O B B O", "tags": "011010011110010011100101011000111100001111111011100001110000000000111001221111211121211221222121121212211212212121211212122122221122111121222112111111111111111111", "positions_angstrom": [[1.5, 6.109, 8.743], [0.221, 2.377, 11.459], [1.14, 10.499, 11.522], [9.453, 1.032, 5.416], [9.76, 6.602, 10.108], [4.208, 8.184, 6.421], [9.647, 2.476, 6.211], [9.957, 7.127, 11.638], [4.714, 8.232, 12.494], [4.308, 9.278, 11.26], [7.541, 4.262, 9.724], [3.072, 6.487, 8.61], [7.533, 4.379, 8.112], [9.666, 4.242, 13.074], [8.498, 3.562, 5.798], [2.8, 2.696, 7.735], [2.21, 1.678, 9.954], [1.025, 6.651, 11.936], [5.208, 7.45, 15.849], [9.347, 2.106, 7.774], [7.524, 4.675, 6.526], [9.746, 3.572, 11.711], [7.769, 8.031, 7.855], [2.692, 2.239, 12.389], [6.704, 9.218, 7.885], [0.316, 7.181, 9.02], [8.662, 6.628, 12.479], [3.265, 4.152, 5.651], [8.193, 6.123, 6.142], [9.105, 8.671, 5.615], [1.589, 1.541, 11.422], [4.574, 3.339, 11.467], [9.478, 0.264, 9.882], [5.917, 2.425, 11.326], [9.963, 10.041, 5.928], [0.976, 9.902, 5.408], [5.645, 8.907, 6.7], [2.952, 1.328, 8.6], [5.717, 0.841, 11.137], [6.771, 3.3, 19.896], [7.099, 6.175, 12.156], [2.61, 6.229, 11.663], [0.034, 9.713, 10.604], [6.521, 3.614, 13.991], [9.804, 8.744, 11.681], [2.338, 2.895, 6.179], [6.833, 2.667, 12.633], [3.358, 6.537, 10.235], [7.022, 5.484, 10.667], [3.351, 7.867, 7.774], [0.69, 3.065, 6.046], [9.98, 10.101, 7.55], [4.397, 5.188, 6.289], [5.046, 10.263, 10.133], [5.958, 9.205, 9.329], [6.694, 5.186, 13.377], [5.934, 4.643, 6.086], [2.359, 10.478, 6.023], [3.961, 5.355, 7.857], [3.424, 9.337, 5.601], [2.252, 0.192, 7.655], [2.692, 1.472, 5.428], [4.458, 0.77, 8.864], [8.807, 7.499, 6.748], [10.143, 7.243, 7.611], [4.354, 6.725, 5.674], [0.772, 8.659, 9.577], [9.026, 3.894, 10.337], [6.647, 2.949, 9.99], [9.003, 0.622, 8.331], [7.481, 0.161, 7.902], [3.524, 7.086, 12.706], [3.945, 5.035, 23.163], [5.095, 3.284, 23.588], [8.108, 8.543, 19.47], [5.563, 3.315, 18.245], [0.29, 6.741, 18.291], [0.298, 10.34, 18.249], [10.345, 3.293, 23.592], [1.555, 10.341, 19.923], [5.221, 9.927, 16.014], [1.551, 3.293, 19.866], [2.653, 3.291, 23.539], [9.543, 5.085, 17.866], [5.415, 5.035, 21.774], [9.556, 1.52, 17.862], [9.313, 6.803, 19.711], [5.414, 8.537, 21.772], [10.341, 10.292, 23.587], [5.483, 10.284, 18.096], [7.899, 10.291, 23.537], [7.941, 8.54, 21.58], [5.416, 1.538, 21.769], [4.061, 10.388, 19.599], [2.65, 10.288, 23.534], [9.319, 10.267, 19.655], [6.812, 5.05, 17.9], [2.694, 1.543, 21.579], [0.051, 3.383, 16.079], [2.692, 8.542, 21.575], [10.364, 7.262, 16.111], [5.092, 10.287, 23.584], [5.09, 6.785, 23.587], [1.558, 5.094, 17.95], [5.492, 6.882, 18.118], [1.28, 10.293, 22.061], [2.937, 1.579, 19.401], [7.943, 5.039, 21.582], [10.341, 6.79, 23.588], [4.29, 8.552, 18.016], [7.898, 6.794, 23.538], [6.798, 8.562, 17.955], [6.534, 3.287, 22.062], [8.167, 1.52, 19.426], [1.283, 3.294, 22.064], [1.555, 1.515, 17.913], [6.765, 6.801, 19.87], [7.945, 1.543, 21.581], [6.782, 10.294, 19.883], [7.902, 3.291, 23.539], [2.951, 5.05, 19.413], [3.943, 8.536, 23.16], [9.193, 8.54, 23.165], [8.162, 5.066, 19.426], [6.529, 6.787, 22.063], [9.196, 5.04, 23.166], [2.649, 6.792, 23.53], [3.948, 1.537, 23.163], [1.565, 6.76, 19.94], [0.251, 3.321, 18.172], [6.531, 10.288, 22.062], [0.164, 8.542, 21.775], [4.105, 3.321, 19.648], [9.282, 3.297, 19.622], [2.302, 3.571, 15.308], [1.486, 8.544, 18.067], [9.197, 1.542, 23.166], [2.925, 8.561, 19.473], [0.166, 1.546, 21.776], [2.694, 5.037, 21.577], [1.278, 6.791, 22.059], [9.479, 8.481, 17.855], [4.332, 5.034, 17.698], [0.164, 5.041, 21.773], [9.108, 5.219, 15.346], [4.078, 6.738, 19.626], [4.829, 8.945, 13.933], [3.334, 3.425, 11.999], [5.026, 3.431, 14.528], [3.521, 1.463, 15.24], [3.729, 5.39, 15.294], [6.107, 7.456, 12.129], [1.008, 1.655, 14.744], [9.186, 1.396, 15.438], [4.308, 1.655, 17.706], [6.806, 1.569, 17.916], [1.144, 2.876, 15.317], [7.647, 3.305, 15.061], [10.296, 9.769, 16.14], [5.116, 8.726, 15.345], [10.024, 8.506, 16.527], [2.671, 4.633, 12.062]]}, "structure_after_r2SCAN": {"cell_angstrom": [10.5, 10.5, 29.0], "elements": "O O O O O Si Si Si Si O Si Si O O O O O O O O Si Si O O Si Si O O O O Si O O Si Si O O Si O O Si Si Si Si O Si O O O O O O Si Si O O O Si O O O O O Si O O O O O Si O O Hf O Hf Hf Hf Hf O O O O O O O O O O O Hf O O O O O O O O O O O O O O Hf Hf Hf O O O O O Hf Hf Hf O O O O O Hf Hf Hf Hf Hf Hf O Hf O Hf Hf O O O O O Hf Hf O O Hf O O O Sr O O B O Sr Sr O O Sr O O B O O B B O", "tags": "011010011110010011100101011000111100001111111011100001110000000000111001221111211121211221222121121212211212212121211212122122221122111121222112111111111111111111", "positions_angstrom": [[1.5, 6.109, 8.743], [0.778, 3.013, 11.008], [0.995, 10.752, 11.507], [9.453, 1.032, 5.416], [9.771, 6.696, 10.088], [4.208, 8.184, 6.421], [9.647, 2.476, 6.211], [10.01, 7.19, 11.612], [4.677, 8.274, 12.214], [4.162, 9.272, 11.023], [7.634, 4.196, 9.664], [3.072, 6.487, 8.61], [7.533, 4.379, 8.112], [9.443, 4.292, 12.702], [8.498, 3.562, 5.798], [2.8, 2.696, 7.735], [2.363, 1.515, 10.042], [1.056, 6.608, 11.864], [5.828, 7.665, 15.081], [9.347, 2.106, 7.774], [7.524, 4.675, 6.526], [9.992, 3.74, 11.383], [7.769, 8.031, 7.855], [3.038, 2.252, 12.359], [6.704, 9.218, 7.885], [0.35, 7.244, 9.012], [8.626, 6.76, 12.392], [3.265, 4.152, 5.651], [8.193, 6.123, 6.142], [9.105, 8.671, 5.615], [1.698, 1.736, 11.568], [4.759, 3.385, 11.192], [9.45, 0.285, 9.877], [6.005, 2.359, 11.171], [9.963, 10.041, 5.928], [0.976, 9.902, 5.408], [5.645, 8.907, 6.7], [2.952, 1.328, 8.6], [5.78, 0.767, 11.079], [7.294, 3.532, 18.904], [7.099, 6.257, 11.953], [2.656, 6.216, 11.604], [0.085, 9.809, 10.605], [6.242, 3.735, 13.591], [9.918, 8.799, 11.698], [2.338, 2.895, 6.179], [6.897, 2.645, 12.51], [3.41, 6.588, 10.195], [7.099, 5.445, 10.543], [3.351, 7.867, 7.774], [0.69, 3.065, 6.046], [9.98, 10.101, 7.55], [4.397, 5.188, 6.289], [5.022, 10.27, 10.06], [5.963, 9.2, 9.309], [6.673, 5.274, 13.164], [5.934, 4.643, 6.086], [2.359, 10.478, 6.023], [3.961, 5.355, 7.857], [3.424, 9.337, 5.601], [2.252, 0.192, 7.655], [2.692, 1.472, 5.428], [4.458, 0.77, 8.864], [8.807, 7.499, 6.748], [10.143, 7.243, 7.611], [4.354, 6.725, 5.674], [0.809, 8.726, 9.562], [9.195, 3.942, 10.03], [6.899, 2.792, 9.909], [9.003, 0.622, 8.331], [7.481, 0.161, 7.902], [3.504, 7.174, 12.62], [4.407, 5.257, 22.24], [5.557, 3.506, 22.664], [8.628, 8.733, 18.584], [6.083, 3.522, 17.284], [0.788, 6.955, 17.376], [0.788, 10.501, 17.346], [10.806, 3.516, 22.668], [2.021, 10.54, 18.995], [6.0, 10.158, 15.224], [2.002, 3.484, 18.843], [3.114, 3.514, 22.615], [10.098, 5.284, 16.98], [5.877, 5.257, 20.851], [10.089, 1.652, 16.964], [9.822, 7.02, 18.806], [5.876, 8.759, 20.848], [10.803, 10.515, 22.663], [6.029, 10.487, 17.311], [8.361, 10.513, 22.614], [8.403, 8.763, 20.657], [5.878, 1.76, 20.846], [4.539, 10.608, 18.755], [3.112, 10.51, 22.611], [9.821, 10.455, 18.778], [7.385, 5.404, 16.985], [3.156, 1.766, 20.656], [-0.173, 3.392, 15.115], [3.154, 8.764, 20.651], [10.744, 7.427, 15.144], [5.554, 10.509, 22.661], [5.551, 7.007, 22.663], [2.108, 5.404, 16.974], [6.0, 7.096, 17.237], [1.742, 10.516, 21.138], [3.424, 1.794, 18.502], [8.405, 5.262, 20.659], [10.802, 7.012, 22.664], [4.769, 8.812, 17.094], [8.36, 7.016, 22.614], [7.305, 8.757, 17.12], [6.995, 3.51, 21.139], [8.696, 1.721, 18.537], [1.745, 3.516, 21.14], [2.122, 1.597, 16.906], [7.263, 7.003, 18.992], [8.406, 1.765, 20.658], [7.289, 10.517, 18.994], [8.364, 3.513, 22.616], [3.433, 5.253, 18.506], [4.404, 8.758, 22.237], [9.655, 8.762, 22.242], [8.666, 5.286, 18.535], [6.991, 7.009, 21.139], [9.658, 5.262, 22.243], [3.11, 7.014, 22.607], [4.41, 1.759, 22.239], [2.033, 6.995, 19.012], [0.708, 3.472, 17.115], [6.993, 10.511, 21.138], [0.626, 8.764, 20.852], [4.564, 3.529, 18.731], [9.803, 3.486, 18.64], [2.132, 3.457, 14.761], [1.993, 8.738, 17.101], [9.658, 1.765, 22.243], [3.407, 8.775, 18.555], [0.628, 1.768, 20.852], [3.156, 5.259, 20.654], [1.74, 7.013, 21.136], [9.981, 8.702, 16.926], [4.854, 5.219, 16.79], [0.626, 5.263, 20.85], [9.001, 5.464, 14.802], [4.552, 6.958, 18.696], [4.973, 9.164, 13.499], [3.745, 3.496, 12.182], [4.591, 3.692, 13.497], [3.583, 1.413, 14.798], [3.398, 5.513, 14.895], [6.054, 7.478, 11.82], [0.741, 1.997, 13.41], [9.051, 1.329, 14.728], [4.847, 1.846, 16.852], [7.388, 1.694, 17.014], [0.928, 2.966, 14.348], [6.931, 3.412, 14.98], [10.789, 9.949, 15.182], [5.655, 8.956, 14.683], [10.495, 8.694, 15.573], [2.907, 4.7, 12.002]]}, "run_times": ["melt and quench of 2 cells with the learned potential PET-MAD, 64 runs (162 atoms): 2,868 to 6,389 s each on 4 vCPUs (AMD EPYC).", "r²SCAN relaxation, 128 runs (162 atoms): 114 to 1,656 s each on 16 vCPUs (AMD EPYC, Intel Xeon).", "HSE06 single point, 4 runs (162 atoms): 556 to 766 s each on 16 vCPUs (AMD EPYC, Intel Xeon)."]}